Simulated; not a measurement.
{"formula": "Ba3U2PuO9", "space_group": "C2/m", "property": "Bader charges", "method": {"name": "r²SCAN+U (U = 1 eV on uranium and 1 eV on Pu), with Bader's analysis of the density", "program": "our DFT code", "known_error": "In our tests on over 100 crystals, our DFT code's and VASP's mean charges of an element differed by 0.01 e in the median, and by about 0.3 e at most, in perchlorates, where our DFT code's match a calculation with all the electrons."}, "notes": ["A Bader charge is not an oxidation state: in a salt it's usually smaller, and in an alloy it also counts how the atoms share the space.", "Our own script averages the atoms' charges, and gives any maximum of the density on a bond between two like atoms of a non-metal or metalloid to those atoms.", "The values leave out spin–orbit coupling.", "The remaining notes are on the crystal's structure and ground state.", "The ground state's moments on uranium and plutonium are the spins alone, without the orbital moments that spin–orbit coupling brings. The real moments on uranium and plutonium, and their order, may be quite different, or they may vanish.", "An order of f orbitals can distort a crystal far more here than it really does.", "The ground state's two gaps alone don't show whether spin–orbit coupling has inverted the bands.", "In our tests on UO₂, CeO₂ and CeF₃, the gap in r²SCAN+U was about 1 to 3 eV too narrow (against the measured gaps in Chen and Kaltsoyannis, J. Phys. Chem. C 126, 11426, 2022; Lukens et al., Chemical Science, 2023; and Itoh et al., Journal of Luminescence, 2009).", "r²SCAN+U can choose the wrong magnetic order, or give one to a crystal that really has none."], "caution": "The crystal's structure or ground state is in some doubt; see the notes after the results.", "values": {"mean_charges_e": {"Ba": 1.58, "U": 2.63, "Pu": 2.08, "O": -1.34}, "mean_basin_volumes_Å3": {"Ba": 25.1, "U": 16.0, "Pu": 17.6, "O": 15.3}}, "structure": {"cell": {"a": 10.889, "b": 6.237, "c": 7.724, "beta": 90.22}, "sites": [["Ba", "2a", 0, 0, 0], ["Ba", "4i", 0.3278, 0, 0.3326], ["U", "4i", 0.3265, 0, 0.8295], ["Pu", "2c", 0, 0, 0.5], ["O", "2b", 0, 0.5, 0], ["O", "4e", 0.25, 0.25, 0], ["O", "4i", 0.1425, 0, 0.7174], ["O", "8j", 0.1184, 0.2554, 0.3526]], "relaxed_in": "r²SCAN+U (U = 1 eV on uranium and 1 eV on Pu)", "starting_structure": "a calculated one from the Alexandria database"}, "ground_state": {"method": "r²SCAN+U", "program": "our DFT code", "energy_above_hull_meV_per_atom": 52, "magnetic_order": "ferromagnetic", "kind_of_order_is_decided_in_this_method": false}, "notes_on_the_results": {"notes": ["The remaining notes are on the crystal's structure and ground state.", "The crystal's relaxation moved far from the starting structure.", "The crystal's relaxation began in space group P-3m1 with 15 atoms in the primitive cell, and didn't keep that symmetry.", "The magnetic order is undecided, since the lowest states are too close to rank with confidence."]}, "run_times": {"this_property": ["Our DFT code, r²SCAN+U single point with Bader charges (15 atoms, 144 k-points, spin-polarised): 37 s on 16 vCPUs (AMD EPYC)."]}}